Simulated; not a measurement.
{"series": "Guests making the same hops into vacancies of amorphous Ni₅₀Ta₅₀, in which only the guest changes", "guest": "Nb", "host": "amorphous Ni₅₀Ta₅₀", "what": "One Nb atom on a site of Ni or Ta, hopping into a vacancy of that site's element beside it. A real glass needn't diffuse by vacancies, which can close up, above all when it's warm.", "method": "Plane-wave PAW DFT in our DFT code, in neutral cells at the host's own lattice, with a Gaussian smearing of 0.1 eV and no vibrational terms. r²SCAN relaxed the atoms to about 0.025 eV/Å, and ran climbing-image elastic bands to 0.06, at the one k-point (¼, ¼, ¼) and without the program's default test that a top has only one unstable direction. Its energies are single points with a search for lower electronic states, on a shifted 2×2×2 mesh, with a smooth cutoff centred on 510 eV, and are extrapolated to no smearing. PBEsol and RPBE have the same structures, scaled to the host's volume in that functional, with no relaxation or search of their own, so a very low barrier can come out negative. They start from r²SCAN's state, or for a foreign guest from V to Ni afresh, with a moment on it.", "search": "The learned potential PET-MAD-S 1.6 tried 96 random vacancies, each with up to three of its nearest like atoms. 76 stayed open at both ends of a hop with a barrier, and each took its easiest such hop. r²SCAN ran 12 of them for the host's own atom, and these are among those that it confirmed. So they aren't a fair sample of all its sites, and probably favour that atom over a guest. A guest starts from that atom's band. The potential also relaxed three bowed paths for it, and r²SCAN ran the lowest that went another way, if that was about as low. Other neighbours' hops, and the vacancy's way back round the guest, weren't tried.", "definitions": "The substitution energy is that of exchanging a host atom for the guest, with both elements as reservoirs. It and the binding count from any lower state to which the host relaxed once its atom was put back (host_settled_by_eV). A vacancy's formation energy is against its own element too. The binding is positive where the guest makes the vacancy cheaper to form. The barrier is the path's top over its start. The activation over the host's own atom is the guest's barrier, less that atom's on the same hop and less the binding. An element's reference is its crystal, relaxed in each functional: body-centred cubic Nb; face-centred cubic Ni (μB an atom: 0.7 in r²SCAN, 0.6 in PBEsol, 0.7 in RPBE); body-centred cubic Ta. A rate is (kT/h) exp(−barrier/kT), with that prefactor assumed, for a guest that is already at the start. It ignores the hop back, and so is no rate of diffusion. Neighbours lie within 0.45 Å of the sum of the two covalent radii. Charges and volumes are Bader's, and are null where the program warned of unstable basins at or beside the guest, and for Be, whose charges proved erratic. Moments are Hirshfeld's, and in a host that is otherwise no magnet a small one on the cell alone may be an artefact. atoms_near lists those within 3.6 Å of the guest, by their x, y and z from it in Å. band is at the one k-point, and gives each image's distance of the guest from its start in Å, and its energy in eV. Of the other bands, an unfinished one was usually stopped as too high, so its top is no saddle, and one to no well ends under 0.05 eV below its top. band's_warnings are the program's own codes. estimated_change_at_a_relaxed_volume_eV comes from the pressures and the bulk modulus, and isn't included in any value.", "lab_check": "This missed its check. In 14 cases in glasses of metals alone, changes between guests in the main method's mean activation over the host's own atom were set against those in measured activation energies of diffusion (Hahn et al., 1987; Dörner and Mehrer, 1991; Sharma et al., 1994; Faupel et al., 2003). They were off by a mean of 0.28 eV, or 99% of their measured size, and 3 of the 6 over 0.3 eV had the right sign. No barrier, binding, substitution energy or vacancy's energy was checked by itself.", "known_errors": "Sites differ, and one guest's barriers in one host scatter by a median 60% of their mean. A missed path leaves a barrier too high. Twice as many bowed paths from another seed moved 48 barriers by a mean of 0.000 eV (0.0% of their mean size). Going from the one k-point to the mesh moved 1309 barriers of voids and vacancies by a mean of 0.05 eV (5% of their mean size), and a 3×3×3 mesh then moved 16 voids' barriers by a mean of 0.02 eV (1% of their mean size). VASP's r²SCAN, on the same structures, differed from 23 barriers by a mean of 0.005 eV (0.5% of their mean size). The test of a top's order left 13 voids' barriers unchanged, 12 of them in metallic glasses. Three more, in trial cells of nitrides, gave no comparison, as the repeat found a lower start. No larger cell was tried.", "the_host": {"cells": "3 periodic cells with no surface, chosen from four or five for a low energy and no strong Bragg peak, though so small a cell can be partly ordered or demixed. Learned potentials quenched them from the melt (NEP89, under 1 GPa, at about 2 and 8 K/ps). The learned PET-MAD-S 1.6 annealed each briefly and kept whichever of 450 or more local disturbances, swaps of unlike atoms among them, lowered it, and r²SCAN relaxed it to about zero stress. Such a glass can still settle further, and a deposited film can be more porous, less pure or crystalline.", "atoms_in_a_cell": {"Ni": 50, "Ta": 50}, "in_r²SCAN_without_spin": {"density_g_cm3": 13.91, "one_cell's_rough_bulk_modulus_GPa": 230, "states_at_the_Fermi_level_per_eV_and_atom": 0.83, "mean_Bader_charges_e": {"Ni": -0.81, "Ta": 0.81}}}, "over_the_hops": {"on_Ni_sites": {"substitution_energy_eV": {"count": 2, "mean": {"r²SCAN": 1.13, "PBEsol": 1.14, "RPBE": 1.04}, "r²SCAN's_range": [0.91, 1.35], "r²SCAN's_standard_error": 0.22, "methods'_agreement_beyond_0.05_eV": {"on_each_member's_sign": {"agree": 2, "disagree": 0}, "on_each_pair's_order": {"agree": 1, "disagree": 0}}}, "binding_to_the_vacancy_eV": {"count": 2, "mean": {"r²SCAN": 0.3, "PBEsol": 0.3, "RPBE": 0.25}, "r²SCAN's_range": [0.1, 0.49], "r²SCAN's_standard_error": 0.19, "methods'_agreement_beyond_0.05_eV": {"on_each_member's_sign": {"agree": 2, "disagree": 0}, "on_each_pair's_order": {"agree": 1, "disagree": 0}}}, "barrier_eV": {"count": 1, "mean": {"r²SCAN": 2.73, "PBEsol": 2.77, "RPBE": 2.55}, "methods'_agreement_beyond_0.05_eV": {"on_each_member's_sign": {"agree": 1, "disagree": 0}}}, "activation_over_the_host's_own_atom_eV": {"count": 1, "mean": {"r²SCAN": 0.5, "PBEsol": 0.5, "RPBE": 0.53}, "methods'_agreement_beyond_0.05_eV": {"on_each_member's_sign": {"agree": 1, "disagree": 0}}}}, "on_Ta_sites": {"substitution_energy_eV": {"count": 2, "mean": {"r²SCAN": 0.03, "PBEsol": 0.03, "RPBE": 0.02}, "r²SCAN's_range": [0.0, 0.06], "r²SCAN's_standard_error": 0.03, "methods'_agreement_beyond_0.05_eV": {"on_each_member's_sign": {"agree": 1, "disagree": 0, "too_close_to_tell": 1}, "on_each_pair's_order": {"agree": 1, "disagree": 0}}}, "binding_to_the_vacancy_eV": {"count": 1, "mean": {"r²SCAN": -0.06, "PBEsol": -0.07, "RPBE": -0.08}, "methods'_agreement_beyond_0.05_eV": {"on_each_member's_sign": {"agree": 1, "disagree": 0}}}, "barrier_eV": {"count": 1, "mean": {"r²SCAN": 0.08, "PBEsol": 0.03, "RPBE": 0.1}, "methods'_agreement_beyond_0.05_eV": {"on_each_member's_sign": {"agree": 0, "disagree": 0, "too_close_to_tell": 1}}}, "activation_over_the_host's_own_atom_eV": {"count": 1, "mean": {"r²SCAN": -0.11, "PBEsol": -0.07, "RPBE": -0.08}, "methods'_agreement_beyond_0.05_eV": {"on_each_member's_sign": {"agree": 1, "disagree": 0}}}}}, "hops": [{"hop": 1, "cell": 1, "between_sites_of": "Ni", "no_barrier": "From both sites the guest relaxed to within 1 Å of one place, so it makes no hop between them.", "substitution_energy_eV": {"r²SCAN": 1.35, "PBEsol": 1.33, "RPBE": 1.2}, "binding_to_the_vacancy_eV": {"r²SCAN": 0.49, "PBEsol": 0.46, "RPBE": 0.36}, "barrier_of_the_host's_own_atom_eV": {"r²SCAN": 0.93, "PBEsol": 0.86, "RPBE": 0.83}, "vacancy's_formation_energy_with_no_guest_eV": {"r²SCAN": 1.58, "PBEsol": 1.68, "RPBE": 1.55}, "in_r²SCAN": {"with_no_vacancy": {"distance_from_the_site_Å": 0.3, "neighbours": {"Ni": {"count": 3, "shortest_Å": 2.41, "mean_Å": 2.64}, "Ta": {"count": 9, "shortest_Å": 2.63, "mean_Å": 2.88}}, "charge_e": 0.25, "volume_Å³": 15.4, "moment_μB": 0.0}, "at_the_start": {"neighbours": {"Ni": {"count": 2, "shortest_Å": 2.96, "mean_Å": 3.13}, "Ta": {"count": 11, "shortest_Å": 2.53, "mean_Å": 3.05}}, "charge_e": 0.1, "volume_Å³": 17.5, "moment_μB": 0.0, "atoms_near": "Ta 0.30 -2.25 1.11; Ta 0.33 1.26 -2.18; Ta -2.03 -0.03 1.77; Ta -1.68 2.32 0.18; Ta 1.77 -1.33 -1.84; Ni -0.17 1.71 2.41; Ta 2.76 1.15 -0.60; Ta 2.14 0.52 2.31; Ta 1.26 2.96 0.50; Ni 0.13 -3.06 -1.23; Ta -2.91 0.04 -1.73; Ta -2.42 -2.40 -0.31; Ni 3.24 -1.21 0.56"}}}, {"hop": 2, "cell": 1, "between_sites_of": "Ni", "doubts": ["Some of these results are doubtful; see the notes after them."], "barrier_eV": {"r²SCAN": 2.73, "PBEsol": 2.77, "RPBE": 2.55}, "end_over_start_eV": {"r²SCAN": 2.74, "PBEsol": 2.78, "RPBE": 2.56}, "substitution_energy_eV": {"r²SCAN": 0.91, "PBEsol": 0.94, "RPBE": 0.89}, "binding_to_the_vacancy_eV": {"r²SCAN": 0.1, "PBEsol": 0.15, "RPBE": 0.15}, "activation_over_the_host's_own_atom_eV": {"r²SCAN": 0.5, "PBEsol": 0.5, "RPBE": 0.53}, "barrier_of_the_host's_own_atom_eV": {"r²SCAN": 2.12, "PBEsol": 2.13, "RPBE": 1.87}, "vacancy's_formation_energy_with_no_guest_eV": {"r²SCAN": 0.81, "PBEsol": 0.81, "RPBE": 0.8}, "log10_of_the_hop's_rate_per_s": {"100 °C": {"r²SCAN": -24.0, "PBEsol": -24.5, "RPBE": -21.6, "spread": 2.9}, "400 °C": {"r²SCAN": -7.3, "PBEsol": -7.6, "RPBE": -6.0, "spread": 1.6}}, "in_r²SCAN": {"with_no_vacancy": {"distance_from_the_site_Å": 0.7, "neighbours": {"Ni": {"count": 6, "shortest_Å": 2.45, "mean_Å": 2.63}, "Ta": {"count": 7, "shortest_Å": 2.8, "mean_Å": 3.03}}, "charge_e": 0.78, "volume_Å³": 14.6, "moment_μB": 0.0}, "at_the_start": {"neighbours": {"Ni": {"count": 5, "shortest_Å": 2.44, "mean_Å": 2.6}, "Ta": {"count": 7, "shortest_Å": 2.77, "mean_Å": 2.99}}, "charge_e": 0.58, "volume_Å³": 15.5, "moment_μB": 0.0, "atoms_near": "Ni -1.38 1.83 -0.84; Ni 1.42 -1.62 -1.27; Ni -2.25 0.45 1.04; Ni -1.31 0.02 -2.37; Ta -0.38 1.46 2.32; Ta 1.25 1.07 -2.27; Ni 2.76 0.36 -0.45; Ta 1.84 -1.71 1.35; Ta -0.89 -2.63 -0.81; Ta -0.88 -1.94 2.13; Ta 1.04 3.09 0.03; Ta 2.37 1.43 1.89"}, "at_the_top": {"neighbours": {"Ni": {"count": 3, "shortest_Å": 2.72, "mean_Å": 2.95}, "Ta": {"count": 8, "shortest_Å": 2.46, "mean_Å": 2.75}}, "charge_e": -0.13, "volume_Å³": 17.0, "moment_μB": 0.0, "atoms_near": "Ta -0.93 2.13 -0.81; Ta -0.18 -0.60 2.53; Ta 1.66 -1.74 -1.16; Ta -1.25 -2.35 -0.21; Ni -1.84 -0.27 -1.99; Ta 2.12 1.59 -0.80; Ta -2.72 -0.34 0.86; Ni 0.88 -2.53 1.16; Ta 2.53 -0.32 1.45; Ta 0.78 2.15 1.95; Ni -1.73 1.82 2.01"}, "moving_most_across_the_top": "the guest", "at_the_end": {"neighbours": {"Ni": {"count": 3, "shortest_Å": 2.79, "mean_Å": 2.92}, "Ta": {"count": 8, "shortest_Å": 2.49, "mean_Å": 2.73}}, "charge_e": -0.2, "volume_Å³": 17.0, "moment_μB": 0.0}, "jump_Å": 2.66, "neighbours_left_behind": 7, "other_atoms_that_moved_over_1_Å": ["Ni 1.2"], "band": [[0.0, 0.0], [0.2, 0.08], [0.4, 0.3], [0.8, 0.97], [1.4, 1.66], [1.8, 2.01], [2.1, 2.48], [2.5, 2.74], [2.7, 2.73]], "moved_with_spin": false, "rise_in_the_cell's_pressure_from_start_to_top_GPa": 1.04, "estimated_change_at_a_relaxed_volume_eV": {"barrier": -0.01}}, "notes_on_the_results": {"doubts": ["The end lies under 0.05 eV below the top, on the band or in the single points, so the guest may fall straight back."]}}, {"hop": 3, "cell": 2, "between_sites_of": "Ta", "barrier_eV": {"r²SCAN": 0.08, "PBEsol": 0.03, "RPBE": 0.1}, "end_over_start_eV": {"r²SCAN": -0.16, "PBEsol": -0.21, "RPBE": -0.16}, "substitution_energy_eV": {"r²SCAN": 0.0, "PBEsol": 0.0, "RPBE": 0.0}, "binding_to_the_vacancy_eV": {"r²SCAN": -0.06, "PBEsol": -0.07, "RPBE": -0.08}, "activation_over_the_host's_own_atom_eV": {"r²SCAN": -0.11, "PBEsol": -0.07, "RPBE": -0.08}, "barrier_of_the_host's_own_atom_eV": {"r²SCAN": 0.25, "PBEsol": 0.17, "RPBE": 0.26}, "vacancy's_formation_energy_with_no_guest_eV": {"r²SCAN": 1.51, "PBEsol": 1.63, "RPBE": 1.46}, "log10_of_the_hop's_rate_per_s": {"100 °C": {"r²SCAN": 11.8, "PBEsol": 12.5, "RPBE": 11.6, "spread": 0.9}, "400 °C": {"r²SCAN": 12.5, "PBEsol": 12.9, "RPBE": 12.4, "spread": 0.5}}, "in_r²SCAN": {"with_no_vacancy": {"distance_from_the_site_Å": 0.0, "neighbours": {"Ni": {"count": 4, "shortest_Å": 2.46, "mean_Å": 2.69}, "Ta": {"count": 10, "shortest_Å": 2.57, "mean_Å": 3.03}}, "charge_e": 0.53, "volume_Å³": 15.0, "moment_μB": 0.0}, "at_the_start": {"neighbours": {"Ni": {"count": 4, "shortest_Å": 2.46, "mean_Å": 2.68}, "Ta": {"count": 8, "shortest_Å": 2.81, "mean_Å": 3.06}}, "charge_e": 0.79, "volume_Å³": 16.2, "moment_μB": 0.0, "atoms_near": "Ni -1.94 1.25 -0.86; Ni -1.18 -2.21 0.26; Ni 2.04 1.73 -0.01; Ta -0.21 2.79 0.23; Ta 0.97 -2.16 -1.60; Ta 2.86 -0.63 0.07; Ni -2.27 1.39 1.48; Ta 1.14 -2.30 1.71; Ta -1.40 -0.77 2.64; Ta -1.82 -1.39 -2.19; Ta 1.26 0.30 2.91; Ta -3.30 -0.72 0.11"}, "at_the_top": {"neighbours": {"Ni": {"count": 6, "shortest_Å": 2.48, "mean_Å": 2.93}, "Ta": {"count": 9, "shortest_Å": 2.69, "mean_Å": 3.26}}, "charge_e": 0.76, "volume_Å³": 16.5, "moment_μB": 0.0, "atoms_near": "Ni -2.20 1.12 -0.22; Ni 1.94 1.63 0.61; Ta 0.80 -2.33 -1.08; Ta -0.37 2.58 0.88; Ni -1.37 -2.25 0.82; Ta 2.70 -0.78 0.68; Ta -2.04 -1.58 -1.63; Ni 1.89 -0.34 -2.57; Ni -1.74 0.59 -2.65; Ni -1.05 2.66 -1.59; Ta 0.92 -2.40 2.24; Ni -2.53 1.35 2.10; Ta -1.55 -0.78 3.12; Ta 1.11 0.20 3.40; Ni -0.12 -1.08 -3.43"}, "moving_most_across_the_top": "the guest", "at_the_end": {"neighbours": {"Ni": {"count": 8, "shortest_Å": 2.53, "mean_Å": 2.83}, "Ta": {"count": 6, "shortest_Å": 2.71, "mean_Å": 2.97}}, "charge_e": 0.88, "volume_Å³": 15.4, "moment_μB": 0.0}, "jump_Å": 1.55, "neighbours_left_behind": 5, "other_atoms_that_moved_over_1_Å": [], "band": [[0.0, 0.0], [0.4, 0.04], [0.6, 0.06], [0.9, 0.02], [1.2, -0.06], [1.4, -0.14], [1.6, -0.17]], "moved_with_spin": false, "rise_in_the_cell's_pressure_from_start_to_top_GPa": -0.25, "estimated_change_at_a_relaxed_volume_eV": {"barrier": -0.02}}}, {"hop": 4, "cell": 3, "between_sites_of": "Ta", "no_barrier": "The guest hardly rests at its start, as its path rises by under 0.05 eV, on the band or in the single points.", "no_binding": "The pair falls from its start with hardly any barrier, so that is no resting place.", "substitution_energy_eV": {"r²SCAN": 0.06, "PBEsol": 0.06, "RPBE": 0.05}, "barrier_of_the_host's_own_atom_eV": {"r²SCAN": 0.15, "PBEsol": 0.1, "RPBE": 0.17}, "vacancy's_formation_energy_with_no_guest_eV": {"r²SCAN": 2.99, "PBEsol": 3.06, "RPBE": 2.75}, "in_r²SCAN": {"with_no_vacancy": {"distance_from_the_site_Å": 0.0, "neighbours": {"Ni": {"count": 6, "shortest_Å": 2.5, "mean_Å": 2.76}, "Ta": {"count": 8, "shortest_Å": 2.67, "mean_Å": 3.0}}, "charge_e": 0.62, "volume_Å³": 14.9, "moment_μB": 0.0}, "at_the_start": {"neighbours": {"Ni": {"count": 5, "shortest_Å": 2.44, "mean_Å": 2.59}, "Ta": {"count": 7, "shortest_Å": 2.91, "mean_Å": 3.1}}, "charge_e": 0.94, "volume_Å³": 15.9, "moment_μB": 0.0, "atoms_near": "Ni 0.96 1.61 1.56; Ni -1.66 -0.82 -1.77; Ni -0.16 -2.52 -0.69; Ni -0.09 0.91 -2.48; Ni 0.31 2.61 -0.65; Ta 1.71 -1.98 1.27; Ta -2.88 -0.35 0.54; Ta -2.11 1.89 -1.20; Ta -1.48 2.00 1.81; Ta 0.34 -0.14 3.18; Ta -1.06 -2.51 1.71; Ta 0.46 -1.40 -2.94; Ni 2.22 -2.34 -1.30"}}}], "run_times": ["r²SCAN relaxations and elastic bands in our DFT code, for a hop into a vacancy, 7 runs (99 atoms): 27 to 64 s each on one H100.", "searches for lower electronic states, and single points in r²SCAN, PBEsol and RPBE, in our DFT code, 6 runs (99 to 100 atoms): 58 to 183 s each on one H200.", "a search for paths on the learned potential PET-MAD-S 1.6, 4 runs (99 atoms): 61 to 555 s each on 4 vCPUs (AMD EPYC).", "searches for lower electronic states, and single points in r²SCAN, PBEsol and RPBE, in our DFT code, 9 runs (99 to 100 atoms): 57 to 220 s each on one H100.", "r²SCAN relaxations in our DFT code, of a guest on the host's site, 4 runs (100 atoms): 207 to 442 s each on 8 vCPUs (AMD EPYC 9755).", "r²SCAN relaxations and elastic bands in our DFT code, for a hop into a vacancy (99 atoms): 27 s on one H200.", "r²SCAN relaxation of an element's crystal in our DFT code, 3 runs (1 atoms): 7 to 11 s each on 8 vCPUs (AMD EPYC).", "PBEsol relaxation of an element's crystal in our DFT code, 3 runs (1 atoms): 7 to 8 s each on 8 vCPUs (AMD EPYC).", "RPBE relaxation of an element's crystal in our DFT code, 3 runs (1 atoms): 6 to 9 s each on 8 vCPUs (AMD EPYC)."]}